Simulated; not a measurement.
{"formula": "BiSiTe3", "space_group": "P-31m", "property": "point defect", "of": {"defect": "Se on Te's site"}, "method": {"name": "r²SCAN+rVV10 supercell at one k-point, searched from several starting structures in PBEsol, corrected for its size, and set against HSE06's band edges", "program": "VASP 6.6.1, with our DFT code for the band edges and the permittivity, and pydefect 0.10.1 for the correction", "known_error": "This sort of defect wasn't checked systematically, but donors' levels deeper than 0.1 eV were 0.4 eV from measured ones on average, and anion vacancies' 0.6 eV; formation energies were 0.5 eV off for Schottky and Frenkel pairs, nearly all in halides, and a like calculation of neutral oxygen vacancies was 0.8 eV off."}, "notes": ["Charges from +2 to −2 were calculated, in a supercell of 50 atoms whose images lie 10.3 Å apart. There, at one mean-value k-point, away from Γ, VASP relaxed 15 defect structures with PBEsol, and then, with r²SCAN+rVV10, the best at each charge that the defect held. A relaxation stops, often at its first step in the second functional, once it is predicted to gain under 4 meV more in the first or 8 meV in the second, and that gain is counted. One that runs out of steps may have up to 50 meV left. The size correction (after Kumagai and Oba) uses a static permittivity of 10 to 34 by axis.", "The remaining notes are on the crystal's structure and ground state.", "The ground state's two gaps alone don't show whether spin–orbit coupling has inverted the bands.", "Without spin–orbit coupling, the gap in r²SCAN+rVV10 of a compound of Pb, Bi or Po can be far wider than the real one, as it is in PbTe and Bi₂Te₃.", "With spin–orbit coupling a gap in r²SCAN+rVV10 is usually too narrow, unless the bands are inverted, so it needn't be nearer the real one than the gap without."], "caution": "Some of these results are doubtful; see the notes after them.", "structure": {"cell": {"a": 7.294, "c": 7.306}, "sites": [["Bi", "2c", "1/3", "2/3", 0], ["Si", "2e", 0, 0, 0.1584], ["Te", "6k", 0.3265, 0, 0.2725]], "relaxed_in": "r²SCAN+rVV10", "starting_structure": "a calculated one, made by putting other elements into a structure from the Materials Project or the Crystallography Open Database and relaxing it with the learned potential PET-OMat"}, "values": {"host_band_gap_eV": 1.18, "stable_charges": [0, -2], "transition_levels": [{"charges": "0/-2", "above_valence_band_eV": 1.17, "below_conduction_band_eV": 0.01}], "formation_energy_with_fermi_level_at_valence_band_top_eV": {"0": 0.07, "-1": 1.47, "-2": 2.41}, "formation_energy_with_fermi_level_in_mid_gap_eV": 0.07, "growth_for_these_energies": {"favours_the_defect": "most", "chemical_potentials_from_elements_at_0_K_eV": {"Se": -0.76, "Te": -0.29}, "in_equilibrium_with": ["elemental Si", "solid Bi₂Te₃ from the Materials Project", "solid SiSe₂ (structure by analogy)"]}, "capture_of_a_carrier": {"charge_before": -2, "captures": "hole", "zero_phonon_line_eV": 0.94, "relaxation_energy_eV": 0.33, "mean_phonon_energy_meV": 14, "huang_rhys_factor": 23.5, "classical_barrier_to_nonradiative_capture_eV": 0.28, "emission_peak_if_radiative_eV": 0.61, "emission_width_at_300_K_eV": 0.31}}, "ground_state": {"method": "r²SCAN+rVV10", "program": "our DFT code", "energy_above_hull_meV_per_atom": 0, "magnetic_order": "none"}, "notes_on_the_results": {"notes": ["Aligned by the mean electrostatic potential, HSE06's valence-band top lies 0.16 eV below r²SCAN+rVV10's, and its conduction-band bottom 0.08 eV above r²SCAN+rVV10's, whose gap is 0.94 eV with the supercell's settings. These values leave out spin–orbit coupling, which narrows the ground state's gap by 0.71 eV. Unless it is said below, a deep level stays put while those edges move, so its depth changes by that edge's shift.", "The level (0/−2) takes more than one electron at once (negative U), and there the charge −1 lies 0.23 eV higher.", "At a charge of 0, it has 1 Si at 2.29 Å, where Te had 1 Si at 2.52 Å, and lies 0.3 Å off the site. At a charge of −2, it has 1 Si at 2.23 Å, where Te had 1 Si at 2.52 Å, and lies 0.5 Å off the site.", "At a charge of −2 the defect can capture a hole from the valence-band top, which frees 0.94 eV. The atoms then move, by 6.0 amu^½ Å in mass-weighted distance, and give 0.33 eV to phonons, so the emission peaks at 0.61 eV. Of that relaxation, 0.04 eV is the correction for the cell's size, mostly for the ions' polarisation beyond it. The motion and its forces are only those within the cell. By the forces that set off that motion, the phonons' mean energy is 14 meV, and so the Huang–Rhys factor is 23. That makes the band 0.16 eV wide at half its height in the cold, and 0.31 eV at 300 K. The two states' parabolas cross 0.28 eV up, which is the classical barrier to capture without light. Any error in HSE06's gap passes into these energies. This capture is at the level (−1/−2), 0.94 eV above the valence-band top and 0.24 eV below the conduction-band bottom. That isn't among the levels above, since the state at a charge of −1 misses being stable by 0.23 eV where it comes nearest. In that state, with one unpaired electron and 60% of the atoms' spin on two Bi and one Se, it has 1 Si at 2.26 Å, where Te had 1 Si at 2.52 Å, and lies 0.3 Å off the site. Stiff modes rule the phonons' mean energy, so the Huang–Rhys factor is a lower bound. In our tests in GaN, this method's emission peaks were 0.15 to 0.9 eV too low.", "That near the conduction-band bottom, and at so high a charge, (0/−2) may not lie in the gap at all, given the error of the correction for the cell's size.", "The level (0/−2) lies inside r²SCAN's own conduction band, and would leave the gap if it moved with that edge to HSE06's. An electron that might trap itself beside it wasn't sought. Only the nearest neighbours are listed, so longer bonds may be left out."]}, "run_times": {"this_property": ["Our DFT code, r²SCAN single point, 2 runs (10 atoms): 8 s (4×4×4 k-mesh) and 16 s (5×5×5 k-mesh) on 4 vCPUs (Intel Xeon).", "Our DFT code, r²SCAN single point with band energies, 3 runs (10 atoms, 4×4×4 k-mesh): from 8 s (bands at 10 k-points) to 12 s (bands at 34 k-points) on 4 vCPUs, summing to 29 s.", "Our DFT code, HSE06 single point with band energies (10 atoms, 4×4×4 k-mesh, bands at 2 k-points): 2.0 min on 16 vCPUs (Intel Xeon).", "Our DFT code, r²SCAN DFPT Γ-point phonons, permittivity and Born charges with their ground state (10 atoms, 81 k-points, 375-point k-mesh for the density and further k-points of its own for the field's response): 5.4 min on 4 vCPUs (AMD EPYC).", "pydefect, finite-size charge corrections, 16 runs: 3 s each on 4 vCPUs (AMD EPYC), summing to 48 s.", "Its runs, timed or not, include those on the perfect crystal, and any on an element, but not those behind its hull of competing phases."]}}